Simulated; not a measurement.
{"title": "Ca dissolved in Ir", "series": ["Ca in elemental metals, on the host's site", "Guests in Ir, on the host's site"], "method": "Plane-wave PAW DFT in our DFT code, in a neutral periodic cell of the ideal crystal, of fixed size, at 0 K, with no zero-point energy or spin–orbit coupling. The learned potential PET-OMat-S 1.0 proposed starting structures, and gives none of the values. r²SCAN relaxed them with quicker settings: a 2×2×2 k-mesh, a smearing of 0.2 eV, coarser grids, larger cores for a host's late metals, and plane waves that fade out around 390 eV. r²SCAN's energies are single points at those structures, on a 6×6×6 mesh (interpolated from a coarser one) with that cutoff at 570 eV and a search for lower electronic and magnetic states, and are extrapolated from a smearing of 0.1 eV to none. PBEsol, RPBE and optB86b-vdW gave single points on the coarse mesh, with spin only where r²SCAN has moments and with those structures stretched to each one's own lattice, and take r²SCAN's correction for the mesh.", "definitions": "A solution energy is that of putting one guest atom in the crystal, and is positive where that costs energy. The guest comes from face-centred cubic Ca. A removed host atom joins the host. A relaxation volume is by how much the defect would swell a free crystal, from the cell's pressure. The strain energy is roughly what that swelling would take off the solution energy, and hasn't been taken off. A route's highest saddle includes the making of any vacancy, and so is its activation energy in equilibrium, along its easiest direction. Routes and sites that aren't listed aren't compared, and may be lower.", "known_errors": "These solution energies haven't been checked against measurements. In metals, solutes' activation energies by vacancies were on average 6% off the measured ones, and their differences 74%. That misses our mark for the differences. In tests, a final mesh 1.6 times as dense moved 9 solution energies by 0.03 eV on average (0.9% of their size, and 0.06 eV at most). Cells of twice the size moved 15 solution energies by 0.05 eV on average (1.4% of their size, and 0.19 eV at most). VASP in our DFT code's place moved 9 solution energies by 0.01 eV on average (0.3% of their size, and 0.03 eV at most).", "host": {"name": "Ir", "structure": "face-centred cubic", "space_group": "Fm-3m (225)", "r²SCAN lattice constants, Å": [3.845, 3.845, 3.845], "r²SCAN bulk modulus, GPa": 377, "supercell": "108 sites, at least 11.53 Å from their images"}, "sites": {"on the Ir site": {"solution energy, eV": {"r²SCAN": 0.62, "PBEsol": 0.69, "RPBE": 0.78, "optB86b-vdW": 0.41}, "agreement": "r²SCAN, PBEsol, RPBE and optB86b-vdW put it from 0.41 to 0.78 eV, a spread of 60% of r²SCAN's value.", "in r²SCAN": {"guest's nearest atoms' distances, Å": {"Ir": [2.77, 2.77, 2.77, 2.77, 2.77, 2.77, 2.77, 2.77, 2.77, 2.77, 2.77, 2.77]}, "guest's Bader charge, e": 1.21, "guest's Bader volume, Å³": 9.3, "guest's moment, μB": 0.0, "relaxation volume, Å³": 5.8, "those distances in the perfect crystal, Å": {"Ir": [2.72, 2.72, 2.72, 2.72, 2.72, 2.72, 2.72, 2.72, 2.72, 2.72, 2.72, 2.72]}, "guest's distance from the site, Å": 0.0, "largest move of a host atom, Å": 0.05, "strain energy of the fixed cell, eV": 0.03, "atoms around the guest (x y z from it, Å)": "Ir 0.00 1.96 1.96; Ir 1.96 1.96 0.00; Ir 1.96 0.00 1.96; Ir 0.00 1.96 -1.96; Ir 1.96 0.00 -1.96; Ir 1.96 -1.96 0.00; Ir -1.96 0.00 1.96; Ir 0.00 -1.96 1.96; Ir -1.96 1.96 0.00; Ir -1.96 -1.96 0.00; Ir 0.00 -1.96 -1.96; Ir -1.96 0.00 -1.96"}}}, "compared": {"each route's highest saddle over the guest on its lowest site, eV": {"by vacancies": {"r²SCAN": 3.78, "PBEsol": 4.17, "RPBE": 3.43, "optB86b-vdW": 3.87}}}, "run_times": ["r²SCAN relaxation of the perfect supercell, in our DFT code (108 atoms): 62 s on 16 vCPUs (AMD EPYC).", "r²SCAN single points at the full cutoff, on the fine mesh with a search for lower electronic states, and on the coarse mesh, in our DFT code (108 atoms): 1,034 s on 16 vCPUs (AMD EPYC).", "single points in PBEsol, RPBE, optB86b-vdW, in our DFT code (108 atoms): 226 s on 8 vCPUs (AMD EPYC).", "relaxations of a reference crystal or molecule in each functional, in our DFT code, 4 runs (1 to 4 atoms): 8 to 19 s each on 8 vCPUs (AMD EPYC, AMD EPYC 9755, Intel Xeon Platinum 8488C).", "a search for single sites' forms with the learned potential PET-OMat-S 1.0, which only proposes structures (108 atoms): 47 s on 4 vCPUs (AMD EPYC).", "r²SCAN relaxations of one site, in our DFT code (108 atoms): 83 s on 8 vCPUs (AMD EPYC 9755).", "r²SCAN single points at the full cutoff, on the fine mesh with a search for lower electronic states, and on the coarse mesh, in our DFT code (108 atoms): 49 s on one H100.", "single points in PBEsol, RPBE, optB86b-vdW, in our DFT code (108 atoms): 12 s on one H100."]}